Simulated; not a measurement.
{"formula": "Na2BiSbS4", "space_group": "P2/m", "property": "spin–orbit splittings at the band edges", "method": {"name": "r²SCAN with spin–orbit coupling", "program": "dft", "known_error": "In our tests on 11 semiconductors with no atom heavier than tellurium, r²SCAN's split-off energies were typically 5% under the measured ones (in Carrier and Wei, arXiv:cond-mat/0403409), while its gaps are usually too narrow, and its spin splittings have had only one test against measurement (Sakano et al., arXiv:1205.3005)."}, "notes": ["The bands, and so the gap, were made self-consistent with spin–orbit coupling, with no atom moved.", "The crystal has an inversion, which with time reversal keeps every level twofold, so no band's spins are split.", "Coordinates of k are in the reciprocal axes of the conventional cell.", "The remaining notes are on the crystal's structure and ground state.", "Without spin–orbit coupling, the gap in r²SCAN of a compound of Pb, Bi or Po can be far wider than the real one, as it is in PbTe and Bi₂Te₃.", "With spin–orbit coupling a gap in r²SCAN is usually too narrow, so it needn't be nearer the real one than the gap without."], "structure": {"cell": {"a": 6.934, "b": 4.004, "c": 7.12, "beta": 108.96}, "sites": [["Na", "1a", 0, 0, 0], ["Na", "1e", 0.5, 0.5, 0], ["Bi", "1f", 0, 0.5, 0.5], ["Sb", "1g", 0.5, 0, 0.5], ["S", "2m", 0.2512, 0, 0.7377], ["S", "2n", 0.2602, 0.5, 0.2653]], "relaxed_in": "r²SCAN", "starting_structure": "a calculated one from the Alexandria database"}, "values": {"r²SCAN_gap_without_the_coupling_eV": 1.35, "r²SCAN_gap_with_the_coupling_eV": 1.05, "valence_top_at": "zone-boundary point k = (0, 0.5, 0)", "conduction_bottom_at": "zone-boundary point k = (0, 0, 0.5)", "valence_spin_splitting_meV": 0, "valence_spin_splitting_coefficient_α_eV_Å": 0, "conduction_spin_splitting_meV": 0, "conduction_spin_splitting_coefficient_α_eV_Å": 0}, "ground_state": {"method": "r²SCAN", "program": "dft", "energy_above_hull_meV_per_atom": 34, "magnetic_order": "none"}, "notes_on_the_results": {"notes": ["Without the coupling, neither edge is a threefold level that lies clear of the other bands, so no split-off energy is given."]}, "run_times": {"this_property": ["r²SCAN+SOC single point with band energies (8 atoms, 54 k-points, with a search for the band edges over many further k-points): 8 s on 16 vCPUs (Intel Xeon)."]}}